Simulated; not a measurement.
{"formula": "LiBeN", "space_group": "P2_1/c", "property": "point defect", "of": {"defect": "Si on N's site"}, "method": {"name": "r²SCAN supercell at one k-point, searched from several starting structures in PBEsol, corrected for its size, and set against HSE06's band edges", "program": "VASP 6.6.1, with our DFT code for the band edges and the permittivity, and pydefect 0.10.1 for the correction", "known_error": "Twenty-four acceptors' levels were 0.26 eV from measured ones on average, and mostly too deep; formation energies were 0.5 eV off for Schottky and Frenkel pairs, nearly all in halides, and a like calculation of neutral oxygen vacancies was 0.8 eV off."}, "notes": ["Charges from +3 to −1 were calculated, in a supercell of 96 atoms whose images lie 9.8 Å apart. There, at one mean-value k-point, away from Γ, VASP relaxed 16 defect structures with PBEsol, and then, with r²SCAN, the best at each charge that the defect held. A relaxation stops, often at its first step in the second functional, once it is predicted to gain under 4 meV more in the first or 8 meV in the second, and that gain is counted. One that runs out of steps may have up to 50 meV left. The size correction (after Kumagai and Oba) uses a static permittivity of 7.2 to 10.4 by axis.", "Aligned by the mean electrostatic potential, HSE06's valence-band top lies 0.66 eV below r²SCAN's, and its conduction-band bottom 0.01 eV below r²SCAN's, whose gap is 3.25 eV with the supercell's settings. Unless it is said below, a deep level stays put while those edges move, so its depth changes by that edge's shift.", "The remaining notes are on the crystal's structure and ground state.", "The gap in r²SCAN is typically 20 to 30% too narrow, by our tests."], "caution": "Some of these results are doubtful; see the notes after them.", "values": {"host_band_gap_eV": 3.9, "stable_charges": null, "transition_levels": [{"charges": "+3/+1", "above_valence_band_eV": null, "below_conduction_band_eV": null}, {"charges": "+1/0", "above_valence_band_eV": null, "below_conduction_band_eV": null}, {"charges": "0/-1", "above_valence_band_eV": 2.54, "below_conduction_band_eV": 1.36}], "formation_energy_with_fermi_level_at_valence_band_top_eV": {"+3": -0.28, "+2": 1.77, "+1": null, "0": 5.03, "-1": 7.57}, "formation_energy_with_fermi_level_in_mid_gap_eV": null, "growth_for_these_energies": {"favours_the_defect": "most", "chemical_potentials_from_elements_at_0_K_eV": {"Si": -0.63, "N": -2.42}, "in_equilibrium_with": ["solid Be₃N₂ from the Materials Project", "solid Li₁₃Si₄ from the Materials Project", "solid Li₂Be₃SiN₄ from our own calculations"]}, "unpaired_electrons": {"+3": 0, "+1": 0, "0": 1, "-1": 0}, "capture_of_a_carrier": {"charge_before": -1, "captures": "hole", "zero_phonon_line_eV": 2.54, "relaxation_energy_eV": 0.66, "mean_phonon_energy_meV": 81, "huang_rhys_factor": 8.2, "classical_barrier_to_nonradiative_capture_eV": 1.33, "emission_peak_if_radiative_eV": 1.88, "emission_width_at_300_K_eV": 0.57}}, "structure": {"cell": {"a": 4.518, "b": 4.722, "c": 5.777, "beta": 125.09}, "sites": [["Li", "4e", 0.1763, 0.042, 0.4119], ["Be", "4e", 0.4189, 0.6073, 0.6071], ["N", "4e", 0.3482, 0.6958, 0.3001]], "relaxed_in": "r²SCAN", "starting_structure": "a measured one from the Crystallography Open Database"}, "ground_state": {"method": "r²SCAN", "program": "our DFT code", "energy_above_hull_meV_per_atom": 0, "magnetic_order": "none"}, "notes_on_the_results": {"notes": ["At a charge of −1, it has 3 Be at 2.01 to 2.17 Å and 4 Li at 2.20 to 2.57 Å, where N had 3 Be at 1.62 to 1.67 Å and 4 Li at 2.07 to 2.21 Å, and lies 0.5 Å off the site. At a charge of 0, with one unpaired electron and 39% of the atoms' spin on one Si, it has 3 Be at 2.01 to 2.24 Å and 4 Li at 2.22 to 2.59 Å, where N had 3 Be at 1.62 to 1.67 Å and 4 Li at 2.07 to 2.21 Å, and lies 0.5 Å off the site. At a charge of +3, it has 2 N at 1.78 to 1.88 Å and 1 Be at 2.02 Å, where N had 3 Be at 1.62 to 1.67 Å and 4 Li at 2.07 to 2.21 Å (of which 4 Li are now 2.47 to 2.82 Å away and 2 Be are now 2.35 to 3.13 Å away), and lies 1.2 Å off the site, and one Be atom has moved 1.8 Å off its site.", "At a charge of +1 it or the atoms near it can rearrange, but the best such structure that was found misses being stable by 0.22 eV where it comes nearest: it has 3 Be at 2.06 to 2.30 Å, 4 Li at 2.26 to 2.60 Å and 1 N at 2.44 Å, where N had 3 Be at 1.62 to 1.67 Å and 4 Li at 2.07 to 2.21 Å, and lies 0.5 Å off the site, and one Li atom has moved 0.8 Å away from the defect's site.", "At a charge of −1 the defect can capture a hole from the valence-band top, which frees 2.54 eV. The atoms then move, by 1.3 amu^½ Å in mass-weighted distance, and give 0.66 eV to phonons, so the emission peaks at 1.88 eV. Of that relaxation, 0.27 eV is the correction for the cell's size, mostly for the ions' polarisation beyond it. The motion and its forces are only those within the cell. By the forces that set off that motion, the phonons' mean energy is 81 meV, and so the Huang–Rhys factor is 8.2. That makes the band 0.54 eV wide at half its height in the cold, and 0.57 eV at 300 K. The two states' parabolas cross 1.3 eV up, which is the classical barrier to capture without light. Any error in HSE06's gap passes into these energies. Stiff modes rule the phonons' mean energy, so the Huang–Rhys factor is a lower bound. In our tests in GaN, this method's emission peaks were 0.15 to 0.9 eV too low.", "The closed shell at a charge of +1 came out unstable beside a stable open one, from whose structure it wasn't started. So a lower form or spin of it may have been missed, and its energy and levels aren't settled. That charge may be the lowest in mid-gap, so the energy there isn't settled.", "These numbers aren't settled, and are only for information. The charges that came out stable are +3, 0 and −1. With the Fermi level at the valence-band top, the formation energy came out at 3.48 eV at a charge of +1. Counted from the valence-band top, the runs put the level (+3/0) at 1.77 eV. In mid-gap the formation energy came out at 5.03 eV.", "N₂ is taken as no richer than at 1000 K and 1 bar, and all else is at 0 K. With the Fermi level less than 0.09 eV above the valence-band top its energy is below zero, so it would form until it had pushed the Fermi level back.", "The size correction reaches 2.5 eV, so the energy at a charge of +3 is less sure. Only the nearest neighbours are listed, so longer bonds may be left out. HSE06 often makes so wide a gap too narrow, by a few tenths of an eV or, in the widest, by over 2 eV, so levels may lie further from one edge or both than is given, and one just inside the true gap may be missed. The edges' error also passes into the formation energies of charged states, and of those with a shallow or localised carrier.", "The remaining notes are on the crystal's structure and ground state.", "Only estimates put some other structures of this formula higher, so one may still be lower. They rest partly on a stored DFT result in our DFT code's r²SCAN+rVV10, shifted by a fit to the scale of our DFT code's r²SCAN, and partly on structures that a learned potential relaxed, and DFT didn't."]}, "run_times": {"this_property": ["Our DFT code, r²SCAN single point (12 atoms, 90 k-points): 7 s on 4 vCPUs (AMD EPYC).", "Our DFT code, HSE06 single point with band energies (12 atoms, 48 k-points, bands at 1 k-point): 16 s on 16 vCPUs (AMD EPYC).", "Our DFT code, r²SCAN single point with band energies (12 atoms, 180 k-points, bands at 4 k-points): 7 s on 4 vCPUs (AMD EPYC).", "Our DFT code, r²SCAN DFPT Γ-point phonons, permittivity and Born charges with their ground state (12 atoms, 90 k-points, further k-points of its own for the field's response): 19 s on 16 vCPUs (AMD EPYC).", "pydefect, finite-size charge corrections, 24 runs: 2 to 4 s each on 4 vCPUs (AMD EPYC), summing to 65 s.", "Its runs, timed or not, include those on the perfect crystal, and any on an element, but not those behind its hull of competing phases."]}}